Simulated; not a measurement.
{"formula": "Ba2V4Te3O18", "space_group": "C2/c", "property": "an insulator's gap by GW with its levels iterated, and r²SCAN's screening held", "method": {"name": "evGW₀, starting from the crystal as relaxed in r²SCAN", "program": "VASP 6.6.1; our DFT code", "as_run": ["evGW₀, by VASP on top of our DFT code's G₀W₀, on the structure that r²SCAN relaxed in our DFT code, without spin–orbit coupling or phonons. The levels in G are iterated, while the orbitals and the screening stay r²SCAN's."], "by_quantity": ["band gap, least direct gap: evGW₀"], "in_general": "The quasiparticle levels are put back into the Green's function until they reproduce themselves, while the orbitals and the screening stay r²SCAN's. That suits s and p semiconductors, and fails where r²SCAN's bands are poor. Spin–orbit coupling and phonons are left out. On nine simple solids it missed measured gaps, with phonons' effect removed, by 0.1 eV on average and 0.4 at worst. Those tests extrapolated the basis, where this calculation takes our DFT code's correction for it, and their errors needn't hold where compact d or f levels form a band edge. Our DFT code calculates the first step and VASP the further cycles. Our own scripts extrapolate the first step in k-points, apply our DFT code's correction for the incomplete basis, add the cycles' change, and interpolate onto denser bands."}, "notes": ["evGW₀, by VASP on top of our DFT code's G₀W₀, on the structure that r²SCAN relaxed in our DFT code, without spin–orbit coupling or phonons. The levels in G are iterated, while the orbitals and the screening stay r²SCAN's."], "caution": "Some of these results are doubtful; see the notes after them.", "values": {"band_gap_by_evGW₀_in_eV": 5.17, "least_direct_gap_by_evGW₀_in_eV": 5.19}, "structure": {"cell": {"a": 19.897, "b": 5.672, "c": 14.824, "beta": 99.09}, "sites": [["Ba", "8f", 0.1648, 0.0761, 0.2937], ["V", "8f", 0.0169, 0.1014, 0.101], ["V", "8f", 0.2264, 0.0269, 0.0881], ["Te", "4e", 0, 0.635, 0.25], ["Te", "8f", 0.1102, 0.3965, 0.9681], ["O", "8f", 0.0264, 0.1814, 0.9822], ["O", "8f", 0.0442, 0.1438, 0.6848], ["O", "8f", 0.054, 0.2205, 0.3764], ["O", "8f", 0.0793, 0.278, 0.1483], ["O", "8f", 0.0909, 0.3157, 0.843], ["O", "8f", 0.167, 0.1209, 0.9872], ["O", "8f", 0.1962, 0.1863, 0.6443], ["O", "8f", 0.1942, 0.4258, 0.4359], ["O", "8f", 0.2371, 0.252, 0.1593]], "relaxed_in": "r²SCAN", "starting_structure": "a measured one from the Crystallography Open Database"}, "notes_on_the_results": {"notes": ["Band gap by evGW₀: 5.17 eV, indirect, from the zone-boundary point k = (1, 0, 0) to Γ. The least direct gap is 5.19 eV, at the zone-boundary point k = (0.5, 0.5, 0). Other k-points, in another valley or along a flat band, lie so near an edge in energy that whether the gap is direct is too close to tell. Taken at face value, the valence band is about as high at the zone-boundary point k = (0.5, 0.5, 0) as at the zone-boundary point k = (1, 0, 0), and the conduction band is about as high at a point near k = (0.08, 0.23, 0.08) as at Γ. Here k is in the reciprocal axes of the conventional cell.", "Between the two edge states r²SCAN gives a gap of 3.21 eV, one step of GW from it gives 4.72 and evGW₀ gives 5.17.", "One step keeps only the share Z of the correction, 0.76 at the top and 0.74 at the bottom.", "Convergence: the first step is our DFT code's, extrapolated in its k-mesh, and with that program's own correction for its incomplete basis, which VASP's cycles lack. What the cycles add to it is VASP's, on 3 k-points with the screening cut off at 100 eV. The numerical error is about ±0.27 eV, its largest part from the first step. That error's share from the basis isn't measured for this crystal, but is taken as 40% of G₀W₀'s correction for it, and at least 0.25 eV, with more for the cycles.", "The compact d levels of V converge very slowly with the basis in GW, so where they form a band edge, the gap rests on our DFT code's correction for that basis, and may be off by a few tenths of an eV. But its accuracy isn't established for V, where the error may be larger. Spin–orbit coupling changes r²SCAN's gap by under 0.02 eV, which isn't included."], "on_the_method": {"caveats": ["The compact d levels of V converge very slowly with the basis in GW, so where they form a band edge, the gap rests on our DFT code's correction for that basis, and may be off by a few tenths of an eV. But its accuracy isn't established for V, where the error may be larger.", "The numerical error is about ±0.27 eV, its largest part from the first step. That error's share from the basis isn't measured for this crystal, but is taken as 40% of G₀W₀'s correction for it, and at least 0.25 eV, with more for the cycles."], "uncertainty_of_the_calculation": {"band gap": "0.27 eV"}}}, "run_times": {"this_calculation": ["Our DFT code, G₀W₀@r²SCAN quasiparticle energies with their ground state (54 atoms, 3 k-points, 2,104 bands, 100 eV screening cutoff): 41 s on 16 vCPUs (AMD EPYC).", "Our DFT code, G₀W₀@r²SCAN quasiparticle energies with their ground state (54 atoms, 10 k-points, 2,104 bands, 100 eV screening cutoff): 3.3 min on 60 vCPUs (AMD EPYC).", "Our DFT code, G₀W₀@r²SCAN quasiparticle energies without the basis correction, with their ground state (54 atoms, 10 k-points, 2,104 bands, 100 eV screening cutoff): 4.4 min on 60 vCPUs (Intel Xeon).", "Our DFT code, G₀W₀@r²SCAN quasiparticle energies with the basis correction, with their ground state (54 atoms, 10 k-points, 1,326 bands, 100 eV screening cutoff): 4.1 min on 60 vCPUs (Intel Xeon).", "Our DFT code, r²SCAN single point with band energies, 2 runs (54 atoms, 15 k-points, bands at 1 k-point): 31 to 34 s each on 16 vCPUs (Intel Xeon).", "Our DFT code, r²SCAN+SOC single point with band energies (54 atoms, 15 k-points, with a search for the band edges over many further k-points): 73 s on 16 vCPUs (AMD EPYC)."]}}